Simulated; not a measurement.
{"formula": "SnN2", "space_group": "Pa-3", "property": "spin–orbit splittings at the band edges", "method": {"name": "r²SCAN with spin–orbit coupling", "program": "dft", "known_error": "In our tests on 11 semiconductors with no atom heavier than tellurium, r²SCAN's split-off energies were typically 5% under the measured ones (in Carrier and Wei, arXiv:cond-mat/0403409), while its gaps are usually too narrow, and its spin splittings have had only one test against measurement (Sakano et al., arXiv:1205.3005)."}, "notes": ["The bands, and so the gap, were made self-consistent with spin–orbit coupling, with no atom moved.", "The crystal has an inversion, which with time reversal keeps every level twofold, so no band's spins are split.", "Coordinates of k are in the reciprocal axes of the conventional cell.", "The remaining notes are on the crystal's structure and ground state.", "The gap in r²SCAN is typically 20 to 30% too narrow, by our tests."], "structure": {"cell": {"a": 5.087}, "sites": [["Sn", "4a", 0, 0, 0], ["N", "8c", 0.4159, 0.4159, 0.4159]], "relaxed_in": "r²SCAN", "starting_structure": "a calculated one from the Open Quantum Materials Database"}, "values": {"r²SCAN_gap_without_the_coupling_eV": 1.59, "r²SCAN_gap_with_the_coupling_eV": 1.59, "valence_top_at": "Γ", "conduction_bottom_at": "near k = (0.19, 0.19, 0.19)", "valence_spin_splitting_meV": 0, "valence_spin_splitting_coefficient_α_eV_Å": 0, "conduction_spin_splitting_meV": 0, "conduction_spin_splitting_coefficient_α_eV_Å": 0}, "ground_state": {"method": "r²SCAN", "program": "dft", "energy_above_hull_meV_per_atom": 358, "magnetic_order": "none"}, "notes_on_the_results": {"notes": ["Without the coupling, neither edge is a threefold level that lies clear of the other bands, so no split-off energy is given."]}, "run_times": {"this_property": ["r²SCAN+SOC single point with band energies (12 atoms, 5×5×5 k-mesh, with a search for the band edges over many further k-points): 7 s on 16 vCPUs (AMD EPYC)."]}}